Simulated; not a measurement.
{"formula": "IrF3", "space_group": "Fd-3m", "property": "orbital make-up of the electronic states", "method": {"name": "r²SCAN, with Löwdin's projections of the states", "program": "our DFT code", "known_error": "In our tests on 61 crystals, our DFT code and VASP agreed within 0.05 eV on a centre and 1 point on a share nine times in ten, but another choice of orbitals often changes a share by 10 to 60% of itself, and typically moves a centre by 0.1 eV, or by 0.3 for an early metal's d and 0.7 for a metal's p."}, "notes": ["Our DFT code projects the states on free atoms' orbitals, made orthogonal by Löwdin's method, and our own script averages over energy, so counts and shares are approximate.", "A shell's centre is the mean energy of the middle 80% of its filled states, over all its element's atoms, and its marks are the means around their 10% and 90% points. Its count includes its share of the bonds, so a formally empty shell has one too.", "What a shell has below the lowest energy that is counted, as in the 2s bands of N, O and F, is left out, so its count can be short.", "Energies are from the valence-band top, and states are counted down to −12 eV. A shell may have gaps between its marks, so its centre is a mean and needn't be a level. Weight in a distant band can pull a mark far out, and the centre too.", "The shares of the highest filled and the lowest empty state are means over any states that are degenerate with them. Those within 0.3 eV can differ, since a flatter band nearby can outweigh that state.", "The rest of the states lies in shells that aren't named, such as most elements' outer s, or in no orbital, as between the atoms. Most metals' empty p shells aren't projected on, so their neighbours' counts and shares take in part of that weight.", "These states are calculated without spin–orbit coupling, which would split Ir 5d.", "The remaining notes are on the crystal's structure and ground state.", "In our tests on compounds of Rh, Ir, Pd, Pt or Au with oxygen or a halogen, the gap in r²SCAN was typically 30 to 50% narrower than HSE06's, which may itself be too wide.", "With spin–orbit coupling a gap in r²SCAN is usually too narrow, so it needn't be nearer the real one than the gap without."], "values": {"filled_shells": {"Ir 5d": {"electrons_per_atom": 6.9, "centre_eV": -2.28, "lower_mark_eV": -7.7, "upper_mark_eV": -0.3}, "F 2p": {"electrons_per_atom": 5.5, "centre_eV": -5.94, "lower_mark_eV": -8.1, "upper_mark_eV": -3.7}}, "shares_within_0.3_eV_of_the_valence_band_top_percent": {"Ir 5d": 73, "F 2p": 26, "the rest": 1}, "shares_within_0.3_eV_of_the_conduction_band_bottom_percent": {"Ir 5d": 73, "F 2p": 19, "the rest": 8}, "shares_of_the_highest_filled_state_percent": {"Ir 5d": 72, "F 2p": 27, "the rest": 1}, "shares_of_the_lowest_empty_state_percent": {"Ir 5d": 75, "F 2p": 19, "the rest": 7}}, "structure": {"origin_choice": 2, "cell": {"a": 10.303}, "sites": [["Ir", "16c", 0, 0, 0], ["F", "48f", 0.3316, 0.125, 0.125]], "relaxed_in": "r²SCAN", "starting_structure": "a calculated one from the Open Quantum Materials Database"}, "ground_state": {"method": "r²SCAN", "program": "our DFT code", "energy_above_hull_meV_per_atom": 26, "magnetic_order": "none"}, "notes_on_the_results": {"notes": ["The remaining notes are on the crystal's structure and ground state.", "The crystal lies 26 meV per atom above another structure of this formula, a measured one (COD 2310601) in space group R-3c."]}, "run_times": {"this_property": ["Our DFT code, r²SCAN single point with density of states (16 atoms, 5×5×5 k-mesh, 10×10×10 k-mesh for the density of states): 9 s on 16 vCPUs (AMD EPYC)."]}}